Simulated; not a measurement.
{"formula": "GdNiIn2", "space_group": "Cmcm", "property": "Mössbauer parameters", "of": {"nucleus": "155Gd"}, "method": {"name": "r²SCAN", "program": "dft", "known_error": "In our tests its isomer shifts missed 17 measured ones by 0.02 mm/s on average, of a range of 0.7."}, "notes": ["The parameters are for atoms at rest. Velocities are for the γ ray of 86.5 keV. The coupling is eQVzz, for the ground level's tabulated quadrupole moment Q of +1270 mb (Stone, IAEA, INDC(NDS)-0833, 2021).", "The isomer shift is against a source in SmPd₃, from the density at the nucleus by a straight line that is fitted to the measured shifts of 17 sites. Thirteen of those sites are in closely related silicides, and none is in an oxide. In our tests on three metals, Vzz was 0.4 to 1.6 times the measured one.", "Spin–orbit coupling is left out, which can move the gradients at and beside Gd and In. In our tests it moved some heavy elements' by next to nothing, and Bi's in Bi₂Se₃ by over half.", "The gradients are those of the magnetic state, whose order, uneven filling of the orbitals or slight distortion can give a site a gradient or an asymmetry that the structure's symmetry forbids.", "Where the asymmetry is near 1, the signs and Vzz's axis say little.", "The remaining notes are on the crystal's structure and ground state.", "r²SCAN can choose the wrong magnetic order in a metal."], "values": {"sites": {"Gd": {"isomer_shift_mm_per_s": 0.45, "quadrupole_coupling_mm_per_s": 4.28, "Vzz_1e21_V_per_m2": 9.73, "asymmetry": 0.82, "Vzz_axis": "along c"}}}, "structure": {"cell": {"a": 4.352, "b": 10.448, "c": 7.348}, "sites": [["Gd", "4c", 0, 0.0662, 0.25], ["Ni", "4c", 0, 0.7873, 0.25], ["In", "8f", 0, 0.3543, 0.0504]], "relaxed_in": "r²SCAN", "starting_structure": "a calculated one from the Open Quantum Materials Database"}, "ground_state": {"method": "r²SCAN", "program": "dft", "energy_above_hull_meV_per_atom": 0, "magnetic_order": "ferromagnetic"}, "notes_on_the_results": {"notes": ["No hyperfine field is given, since in our tests at Eu and Gd its contact part was 3 to 8 times the whole measured field."]}, "run_times": {"this_property": ["r²SCAN single point with electric field gradients, 2 runs (8 atoms, spin-polarised): 61 s (1,080 k-points) and 1.8 min (2,304 k-points) on 16 vCPUs (AMD EPYC)."]}}